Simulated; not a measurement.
{"formula": "BaAu2ZnGa", "space_group": "I-4m2", "property": "Mössbauer parameters", "of": {"nucleus": "197Au"}, "method": {"name": "r²SCAN", "program": "dft", "known_error": "Those of linear gold(I) were 11 to 38% too small, and those of square-planar gold(III) up to 1.9 mm/s off, most of all where the measured one is near zero."}, "notes": ["Spin–orbit coupling is left out, which can move the gradients at and beside Au. In our tests it moved some heavy elements' by next to nothing, and Bi's in Bi₂Se₃ by over half.", "The line was fitted to shifts from −1.47 to +2.45 mm/s, so one outside that range may be further off."], "structure": {"cell": {"a": 4.555, "c": 11.091}, "sites": [["Ba", "2a", 0, 0, 0], ["Au", "4e", 0, 0, 0.3677], ["Zn", "2c", 0, 0.5, 0.25], ["Ga", "2d", 0, 0.5, 0.75]], "relaxed_in": "r²SCAN", "starting_structure": "a calculated one from the Alexandria database"}, "values": {"sites": {"Au": {"isomer_shift_mm_per_s": null, "quadrupole_splitting_mm_per_s": 1.11, "Vzz_1e21_V_per_m2": 10.4, "asymmetry": 0.17, "Vzz_axis": "at right angles to c"}}}, "ground_state": {"method": "r²SCAN", "program": "dft", "energy_above_hull_meV_per_atom": 20, "magnetic_order": "none"}, "notes_on_the_results": {"notes": ["The parameters are for atoms at rest. Velocities are for the γ ray of 77.3 keV. The splitting has the sign of eQVzz, for the ground level's tabulated quadrupole moment Q of +547 mb (Stone, IAEA, INDC(NDS)-0833, 2021).", "At Au the isomer shift comes out as +4.97 mm/s.", "By Löwdin's projections in the DFT code, Au's d orbitals hold 9.67 electrons, and dxy + dx²−y² − (dxz + dyz)/2 − dz² is −0.02, with z along the axis of Vzz. These counts move charge from anions to cations, so they compare only between sites with like neighbours, and to about 0.03 electron. A positive imbalance makes Vzz more positive, but uneven p orbitals, which aren't counted, often outweigh it.", "The isomer shift is against a source in Pt, from the density at the nucleus by a straight line that is fitted to the measured shifts of 12 sites. It misses those by nearly a fifth of their range, so the shift isn't given as a value."]}, "run_times": {"this_property": ["r²SCAN single point with electric field gradients (5 atoms, 3,888 k-points): 76 s on 4 vCPUs (Intel Xeon).", "r²SCAN single point with electric field gradients on a coarser k-mesh as a check (5 atoms, 1,600 k-points): 18 s on 4 vCPUs (Intel Xeon).", "r²SCAN single point (5 atoms, 864 k-points): 26 s on 4 vCPUs (AMD EPYC).", "Together these used 8.0 vCPU-minutes."]}}